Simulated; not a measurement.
{"formula": "ScNiP2", "space_group": "P4/nmm", "property": "magnetic ground state among collinear orders", "method": {"name": "r²SCAN", "program": "dft", "known_error": "On metals of V to Ni other than oxides and halides in our tests, it told rightly whether a magnet has a net moment or is an antiferromagnet in 82 of 96, made strong magnets' net moments 14% too large on average, and gave moments to 13 of 22 that have no magnetic order. Its competing phases and elements may have used any of our builds. Put on one zero, their energies agreed within 0.13 meV per atom in nine of ten, but about one magnetic run in fifty ended in another state."}, "notes": ["The moments are spins alone, and a site's is that within a sphere whose radius is about 0.4 of its atom's shortest bond.", "Plain r²SCAN's moments in the antiferromagnetic metals that we tested were about right where the measured ones are large, but 1 to 2 μB too high where those are about 2 μB or less. Plain r²SCAN also gives moments, small or large, to many metals that have no magnetic order."], "caution": "Some of these results are doubtful; see the notes after them.", "values": {"magnetic_order": "antiferromagnetic", "kind_of_order_is_decided_in_this_method": false, "net_moment_μB_per_formula_unit": 0.0, "site_moments_μB": {"Sc": [0.04, -0.04], "Ni": [0.2, -0.2]}, "list_of_orders": [{"order": "the ground state's order (spins opposed in all of the Ni–Ni pairs at 8.92 Å)", "energy_meV_per_magnetic_atom": -2.0}, {"order": "parallel spins", "energy_meV_per_magnetic_atom": 0}, {"order": "no moments", "energy_meV_per_magnetic_atom": 0.9}]}, "structure": {"origin_choice": 2, "cell": {"a": 3.609, "c": 8.938}, "sites": [["Sc", "2c", 0.25, 0.25, 0.2706], ["Ni", "2a", 0.75, 0.25, 0], ["P", "2b", 0.75, 0.25, 0.5], ["P", "2c", 0.25, 0.25, 0.8523]], "relaxed_in": "r²SCAN", "starting_structure": "a calculated one from the Alexandria database"}, "ground_state": {"method": "r²SCAN", "program": "dft", "energy_above_hull_meV_per_atom": 102}, "notes_on_the_results": {"notes": ["By their coarse meshes of k-points, the list's energies can be several meV off.", "The magnetic order is undecided, since the lowest states are too close to rank with confidence. The values are for one of them. Spins are parallel out to 8.07 Å, and opposed in all of the Ni–Ni pairs at 8.94 Å and in none at 9.20 Å. The spins form alternating (001) layers, 8.9 Å apart. DFT often gives a metal weak moments that the real one lacks, so this one's may not be real.", "This is the lowest state found from nine collinear starts. The list's distances and energies, per Ni, are from rougher runs with fewer k-points, on the structure relaxed from parallel spins. With the two compared states relaxed and with the full k-points, this state lies 2.0 meV per Ni below parallel spins."]}}